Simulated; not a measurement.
{"material": "amorphous Si₀.₉Be₀.₁O₁.₁₆N₀.₅ on GaN", "family": "amorphous insulators on GaN and silicon carbide", "design": {"channel": "GaN", "host": "Si", "guest": "Be", "share": 0.1, "nitrogen": 0.3}, "what": "one periodic stack of amorphous Si₀.₉Be₀.₁O₁.₁₆N₀.₅ and GaN(0001), with two interfaces", "formula": "Be5Ga120H18N146O63Si44", "method": "Quenched from the melt with the learned potential PET-MAD, and partly relaxed in r²SCAN with the channel's inner planes held. The barriers use this stack's line-up, HSE06 edges for the channel, and dielectric-dependent PBE0 edges for the vibrating glass. The channel is two mirrored halves, whose backs are capped with hydrogen and face each other across a gap.", "check_against_measurements": {"summary": "Barriers for holes were compared with 18 photoemission values from three groups, mostly of simple oxides on GaN. A change of insulator within one group's values was 0.63 eV off, against 1.03 eV for predicting no change, but among the metal oxides alone it was hardly better than predicting no change. Barriers for electrons failed the same check (1.6 eV off, no better than no change), and oxynitrides, the interface's own dipole and the other properties are unchecked.", "properties": {"barrier for holes": {"bar": "missed, with an error in a change of 0.63 eV, where 0.5 was allowed and predicting no change gives 1.03", "least_change_taken_as_resolved": "0.65 eV"}}, "failed": {"barrier for electrons": "an error in a change of 1.63 eV, against a bar of 0.50 and 1.60 for predicting no change"}}, "known_limit": "Against 12 measured cases on GaN and SiC, ten of this method's conduction edges were within about 0.8 eV, as often high as low. MgO's was about 3 eV too low, and that of an oxide of Al and Ti 1.5 eV too high. So a change in the barrier for electrons between insulators was no better than predicting none.", "caveats": ["By our own rule, a cell is partly crystallised if its cations' strongest Bragg peak is over half a perfect crystal's. Glassy ones have 0.15 to 0.4 of it, and some lie between.", "The hybrid's gaps of these glasses can miss those of real films by about 2 eV either way. Silica's is 9.9 eV against a measured 8.9 (Afanas'ev and Stesmans, 2000), and MgO's barriers on GaN are 2.3 eV for holes and 0.1 for electrons, against a measured 1.2 and 2.8 (Supardan and colleagues, 2019)."], "against_photoemission": "This very pair wasn't compared. In the check's SiO₂ on GaN, the barrier for holes is within 0.1 eV of the median of 2 series of measurements (whose values span 1.2 eV). Nitrogen moves the valence edge, and this design may miss by another amount.", "quench_ps": 13.8, "partly_crystallised": false, "strongest_bragg_peak_of_the_cations": 0.274, "barriers_ev": {"electrons": 3.087, "holes": 0.589}, "r2scan_gap_at_one_k_point_ev": 1.302, "largest_force_left_ev_angstrom": 0.075, "structure_from_learned_potential": {"lattice_angstrom": [[9.567, 5.524, 0.0], [-9.567, 5.524, 0.0], [0.0, 0.0, 46.937]], "sites_fractional": [["Ga", 0.0124, 0.5115, 0.5976], ["Ga", 0.1707, 0.8395, 0.5942], ["Ga", 0.9986, 0.9901, 0.6004], ["Ga", 0.1899, 0.3414, 0.5986], ["Ga", 0.3398, 0.6806, 0.598], ["Ga", 0.3549, 0.171, 0.6005], ["Ga", 0.4934, 0.4984, 0.5966], ["Ga", 0.6776, 0.8422, 0.5937], ["Ga", 0.5032, 0.0212, 0.6003], ["Ga", 0.6548, 0.3215, 0.5994], ["Ga", 0.8322, 0.6601, 0.5972], ["Ga", 0.8504, 0.1798, 0.5968], ["N", 0.1736, 0.6736, 0.5819], ["N", 0.3373, 0.0042, 0.5821], ["N", 0.1737, 0.1628, 0.589], ["N", 0.3368, 0.5139, 0.5829], ["N", 0.511, 0.85, 0.5866], ["N", 0.5047, 0.3415, 0.5827], ["N", 0.6639, 0.6679, 0.5848], ["N", 0.8437, 0.0108, 0.5845], ["N", 0.681, 0.1711, 0.5846], ["N", 0.8315, 0.4902, 0.5855], ["N", 0.998, 0.8292, 0.5831], ["N", 0.0177, 0.3418, 0.5857], ["Ga", 0.1675, 0.6673, 0.5415], ["Ga", 0.3342, 0.0009, 0.5416], ["Ga", 0.168, 0.1654, 0.544], ["Ga", 0.3335, 0.5021, 0.5418], ["Ga", 0.5001, 0.8359, 0.5429], ["Ga", 0.5007, 0.3338, 0.5419], ["Ga", 0.666, 0.6655, 0.5421], ["Ga", 0.8357, 0.0024, 0.5419], ["Ga", 0.6681, 0.1671, 0.5426], ["Ga", 0.8324, 0.4976, 0.5432], ["Ga", 0.9998, 0.8327, 0.542], ["Ga", 0.0028, 0.3353, 0.5427], ["N", 0.0, 0.5, 0.5288], ["N", 0.1667, 0.8333, 0.5288], ["N", 0.0, 0.0, 0.5288], ["N", 0.1667, 0.3333, 0.5288], ["N", 0.3333, 0.6667, 0.5288], ["N", 0.3333, 0.1667, 0.5288], ["N", 0.5, 0.5, 0.5288], ["N", 0.6667, 0.8333, 0.5288], ["N", 0.5, 0.0, 0.5288], ["N", 0.6667, 0.3333, 0.5288], ["N", 0.8333, 0.6667, 0.5288], ["N", 0.8333, 0.1667, 0.5288], ["Ga", 0.0, 0.5, 0.4871], ["Ga", 0.1667, 0.8333, 0.4871], ["Ga", 0.0, 0.0, 0.4871], ["Ga", 0.1667, 0.3333, 0.4871], ["Ga", 0.3333, 0.6667, 0.4871], ["Ga", 0.3333, 0.1667, 0.4871], ["Ga", 0.5, 0.5, 0.4871], ["Ga", 0.6667, 0.8333, 0.4871], ["Ga", 0.5, 0.0, 0.4871], ["Ga", 0.6667, 0.3333, 0.4871], ["Ga", 0.8333, 0.6667, 0.4871], ["Ga", 0.8333, 0.1667, 0.4871], ["N", 0.1667, 0.6667, 0.4735], ["N", 0.3333, 1.0, 0.4735], ["N", 0.1667, 0.1667, 0.4735], ["N", 0.3333, 0.5, 0.4735], ["N", 0.5, 0.8333, 0.4735], ["N", 0.5, 0.3333, 0.4735], ["N", 0.6667, 0.6667, 0.4735], ["N", 0.8333, 1.0, 0.4735], ["N", 0.6667, 0.1667, 0.4735], ["N", 0.8333, 0.5, 0.4735], ["N", 0.0, 0.8333, 0.4735], ["N", 1.0, 0.3333, 0.4735], ["Ga", 0.1667, 0.6667, 0.4318], ["Ga", 0.3333, 1.0, 0.4318], ["Ga", 0.1667, 0.1667, 0.4318], ["Ga", 0.3333, 0.5, 0.4318], ["Ga", 0.5, 0.8333, 0.4318], ["Ga", 0.5, 0.3333, 0.4318], ["Ga", 0.6667, 0.6667, 0.4318], ["Ga", 0.8333, 1.0, 0.4318], ["Ga", 0.6667, 0.1667, 0.4318], ["Ga", 0.8333, 0.5, 0.4318], ["Ga", 0.0, 0.8333, 0.4318], ["Ga", 1.0, 0.3333, 0.4318], ["N", 0.0, 0.5, 0.4181], ["N", 0.1667, 0.8333, 0.4181], ["N", 0.0, 0.0, 0.4181], ["N", 0.1667, 0.3333, 0.4181], ["N", 0.3333, 0.6667, 0.4181], ["N", 0.3333, 0.1667, 0.4181], ["N", 0.5, 0.5, 0.4181], ["N", 0.6667, 0.8333, 0.4181], ["N", 0.5, 0.0, 0.4181], ["N", 0.6667, 0.3333, 0.4181], ["N", 0.8333, 0.6667, 0.4181], ["N", 0.8333, 0.1667, 0.4181], ["Ga", 0.0, 0.5, 0.3764], ["Ga", 0.1667, 0.8333, 0.3764], ["Ga", 0.0, 0.0, 0.3764], ["Ga", 0.1667, 0.3333, 0.3764], ["Ga", 0.3333, 0.6667, 0.3764], ["Ga", 0.3333, 0.1667, 0.3764], ["Ga", 0.5, 0.5, 0.3764], ["Ga", 0.6667, 0.8333, 0.3764], ["Ga", 0.5, 0.0, 0.3764], ["Ga", 0.6667, 0.3333, 0.3764], ["Ga", 0.8333, 0.6667, 0.3764], ["Ga", 0.8333, 0.1667, 0.3764], ["N", 0.1667, 0.6667, 0.3628], ["N", 0.3333, 1.0, 0.3628], ["N", 0.1667, 0.1667, 0.3628], ["N", 0.3333, 0.5, 0.3628], ["N", 0.5, 0.8333, 0.3628], ["N", 0.5, 0.3333, 0.3628], ["N", 0.6667, 0.6667, 0.3628], ["N", 0.8333, 1.0, 0.3628], ["N", 0.6667, 0.1667, 0.3628], ["N", 0.8333, 0.5, 0.3628], ["N", 0.0, 0.8333, 0.3628], ["N", 1.0, 0.3333, 0.3628], ["H", 0.3333, 1.0, 0.3411], ["H", 0.1667, 0.1667, 0.3411], ["H", 0.3333, 0.5, 0.3411], ["H", 0.5, 0.8333, 0.3411], ["H", 0.6667, 0.6667, 0.3411], ["H", 0.6667, 0.1667, 0.3411], ["H", 0.8333, 0.5, 0.3411], ["H", 0.0, 0.8333, 0.3411], ["H", 1.0, 0.3333, 0.3411], ["Ga", 0.0026, 0.5101, 0.0051], ["Ga", 0.1706, 0.8369, 0.0033], ["Ga", 0.0032, 0.9985, 0.0008], ["Ga", 0.1622, 0.3289, 0.9977], ["Ga", 0.3327, 0.6656, 0.0022], ["Ga", 0.3394, 0.1681, 0.9952], ["Ga", 0.4933, 0.5031, 0.9993], ["Ga", 0.6737, 0.8366, 0.9999], ["Ga", 0.5081, 0.0013, 0.0009], ["Ga", 0.6728, 0.334, 0.0002], ["Ga", 0.8314, 0.6659, 0.0011], ["Ga", 0.8374, 0.1689, 0.9997], ["N", 0.1728, 0.6728, 0.0159], ["N", 0.3401, 0.0047, 0.0131], ["N", 0.1723, 0.1676, 0.0121], ["N", 0.3259, 0.4956, 0.0141], ["N", 0.5016, 0.8293, 0.0137], ["N", 0.5021, 0.3356, 0.0105], ["N", 0.6654, 0.6654, 0.0136], ["N", 0.8402, 0.0039, 0.0151], ["N", 0.6716, 0.1703, 0.0146], ["N", 0.83, 0.5017, 0.0152], ["N", 0.9991, 0.828, 0.015], ["N", 0.0018, 0.339, 0.0134], ["Ga", 0.1683, 0.668, 0.057], ["Ga", 0.3353, 0.0023, 0.0551], ["Ga", 0.1681, 0.1672, 0.0543], ["Ga", 0.3319, 0.4986, 0.0554], ["Ga", 0.5008, 0.8329, 0.0555], ["Ga", 0.4996, 0.333, 0.054], ["Ga", 0.6662, 0.6667, 0.0553], ["Ga", 0.8344, 0.0006, 0.0557], ["Ga", 0.668, 0.1675, 0.0556], ["Ga", 0.8317, 0.5001, 0.0565], ["Ga", 0.9992, 0.8326, 0.0562], ["Ga", 0.0004, 0.3325, 0.0553], ["N", 0.0, 0.5, 0.069], ["N", 0.1667, 0.8333, 0.069], ["N", 0.0, 0.0, 0.069], ["N", 0.1667, 0.3333, 0.069], ["N", 0.3333, 0.6667, 0.069], ["N", 0.3333, 0.1667, 0.069], ["N", 0.5, 0.5, 0.069], ["N", 0.6667, 0.8333, 0.069], ["N", 0.5, 0.0, 0.069], ["N", 0.6667, 0.3333, 0.069], ["N", 0.8333, 0.6667, 0.069], ["N", 0.8333, 0.1667, 0.069], ["Ga", 0.0, 0.5, 0.1107], ["Ga", 0.1667, 0.8333, 0.1107], ["Ga", 0.0, 0.0, 0.1107], ["Ga", 0.1667, 0.3333, 0.1107], ["Ga", 0.3333, 0.6667, 0.1107], ["Ga", 0.3333, 0.1667, 0.1107], ["Ga", 0.5, 0.5, 0.1107], ["Ga", 0.6667, 0.8333, 0.1107], ["Ga", 0.5, 0.0, 0.1107], ["Ga", 0.6667, 0.3333, 0.1107], ["Ga", 0.8333, 0.6667, 0.1107], ["Ga", 0.8333, 0.1667, 0.1107], ["N", 0.1667, 0.6667, 0.1243], ["N", 0.3333, 1.0, 0.1243], ["N", 0.1667, 0.1667, 0.1243], ["N", 0.3333, 0.5, 0.1243], ["N", 0.5, 0.8333, 0.1243], ["N", 0.5, 0.3333, 0.1243], ["N", 0.6667, 0.6667, 0.1243], ["N", 0.8333, 1.0, 0.1243], ["N", 0.6667, 0.1667, 0.1243], ["N", 0.8333, 0.5, 0.1243], ["N", 0.0, 0.8333, 0.1243], ["N", 1.0, 0.3333, 0.1243], ["Ga", 0.1667, 0.6667, 0.166], ["Ga", 0.3333, 1.0, 0.166], ["Ga", 0.1667, 0.1667, 0.166], ["Ga", 0.3333, 0.5, 0.166], ["Ga", 0.5, 0.8333, 0.166], ["Ga", 0.5, 0.3333, 0.166], ["Ga", 0.6667, 0.6667, 0.166], ["Ga", 0.8333, 1.0, 0.166], ["Ga", 0.6667, 0.1667, 0.166], ["Ga", 0.8333, 0.5, 0.166], ["Ga", 0.0, 0.8333, 0.166], ["Ga", 1.0, 0.3333, 0.166], ["N", 0.0, 0.5, 0.1796], ["N", 0.1667, 0.8333, 0.1796], ["N", 0.0, 0.0, 0.1796], ["N", 0.1667, 0.3333, 0.1796], ["N", 0.3333, 0.6667, 0.1796], ["N", 0.3333, 0.1667, 0.1796], ["N", 0.5, 0.5, 0.1796], ["N", 0.6667, 0.8333, 0.1796], ["N", 0.5, 0.0, 0.1796], ["N", 0.6667, 0.3333, 0.1796], ["N", 0.8333, 0.6667, 0.1796], ["N", 0.8333, 0.1667, 0.1796], ["Ga", 0.0, 0.5, 0.2213], ["Ga", 0.1667, 0.8333, 0.2213], ["Ga", 0.0, 0.0, 0.2213], ["Ga", 0.1667, 0.3333, 0.2213], ["Ga", 0.3333, 0.6667, 0.2213], ["Ga", 0.3333, 0.1667, 0.2213], ["Ga", 0.5, 0.5, 0.2213], ["Ga", 0.6667, 0.8333, 0.2213], ["Ga", 0.5, 0.0, 0.2213], ["Ga", 0.6667, 0.3333, 0.2213], ["Ga", 0.8333, 0.6667, 0.2213], ["Ga", 0.8333, 0.1667, 0.2213], ["N", 0.1667, 0.6667, 0.235], ["N", 0.3333, 1.0, 0.235], ["N", 0.1667, 0.1667, 0.235], ["N", 0.3333, 0.5, 0.235], ["N", 0.5, 0.8333, 0.235], ["N", 0.5, 0.3333, 0.235], ["N", 0.6667, 0.6667, 0.235], ["N", 0.8333, 1.0, 0.235], ["N", 0.6667, 0.1667, 0.235], ["N", 0.8333, 0.5, 0.235], ["N", 0.0, 0.8333, 0.235], ["N", 1.0, 0.3333, 0.235], ["H", 0.3333, 1.0, 0.2567], ["H", 0.1667, 0.1667, 0.2567], ["H", 0.3333, 0.5, 0.2567], ["H", 0.5, 0.8333, 0.2567], ["H", 0.6667, 0.6667, 0.2567], ["H", 0.6667, 0.1667, 0.2567], ["H", 0.8333, 0.5, 0.2567], ["H", 0.0, 0.8333, 0.2567], ["H", 1.0, 0.3333, 0.2567], ["O", 0.6915, 0.5459, 0.8146], ["N", 0.6961, 0.3629, 0.7332], ["N", 0.3754, 0.8175, 0.7919], ["O", 0.1868, 0.3039, 0.7668], ["Si", 0.6697, 0.3891, 0.8143], ["O", 0.8063, 0.8606, 0.7444], ["Si", 0.9695, 0.4281, 0.6587], ["Si", 0.6204, 0.6361, 0.6928], ["N", 0.9755, 0.5976, 0.8658], ["Si", 0.3575, 0.3735, 0.6626], ["Si", 0.8742, 0.2611, 0.8813], ["O", 0.0543, 0.8859, 0.7568], ["Si", 0.7046, 0.8519, 0.9004], ["O", 0.6257, 0.3201, 0.6744], ["N", 0.6396, 0.9595, 0.9143], ["N", 0.4531, 0.0334, 0.6834], ["N", 0.5106, 0.1104, 0.7708], ["N", 0.1799, 0.0064, 0.9115], ["O", 0.322, 0.526, 0.9132], ["N", 0.0583, 0.5594, 0.6365], ["O", 0.7753, 0.6783, 0.9558], ["O", 0.405, 0.2753, 0.8973], ["N", 0.0146, 0.9448, 0.9625], ["O", 0.5757, 0.7555, 0.8138], ["Be", 0.8857, 0.4563, 0.9533], ["O", 0.9497, 0.2263, 0.9082], ["O", 0.5415, 0.1649, 0.919], ["Si", 0.3023, 0.4983, 0.9467], ["O", 0.8013, 0.6065, 0.7649], ["Si", 0.0092, 0.666, 0.6917], ["Si", 0.6888, 0.5104, 0.7404], ["Si", 0.154, 0.1803, 0.7893], ["O", 0.0526, 0.106, 0.8723], ["Si", 0.3157, 0.936, 0.702], ["O", 0.1807, 0.7313, 0.6815], ["O", 0.6198, 0.6908, 0.914], ["N", 0.3488, 0.2168, 0.6703], ["O", 0.0163, 0.8602, 0.8651], ["O", 0.5039, 0.3, 0.8095], ["N", 0.9873, 0.3104, 0.8538], ["N", 0.0551, 0.0912, 0.6723], ["O", 0.1853, 0.5638, 0.8729], ["Si", 0.669, 0.8646, 0.733], ["Si", 0.4175, 0.1425, 0.7977], ["O", 0.3396, 0.7161, 0.6366], ["O", 0.2148, 0.3721, 0.672], ["Si", 0.0338, 0.9717, 0.8895], ["O", 0.9582, 0.7616, 0.6759], ["O", 0.7098, 0.139, 0.8749], ["O", 0.841, 0.819, 0.7954], ["O", 0.476, 0.863, 0.8475], ["Be", 0.0958, 0.6147, 0.888], ["O", 0.6891, 0.8425, 0.8661], ["Si", 0.3758, 0.9301, 0.8475], ["O", 0.5303, 0.474, 0.7481], ["N", 0.2089, 0.8104, 0.8373], ["O", 0.9933, 0.6002, 0.9692], ["N", 0.4659, 0.5418, 0.9608], ["Si", 0.838, 0.1674, 0.7203], ["Si", 0.0489, 0.2366, 0.6755], ["N", 0.5732, 0.8874, 0.7592], ["N", 0.016, 0.2555, 0.7139], ["O", 0.2481, 0.3656, 0.8671], ["N", 0.5582, 0.699, 0.7191], ["Si", 0.9275, 0.908, 0.7675], ["Si", 0.612, 0.5895, 0.9398], ["Si", 0.4468, 0.5589, 0.7409], ["Si", 0.8056, 0.4707, 0.8699], ["Be", 0.6311, 0.3169, 0.9358], ["O", 0.7878, 0.1914, 0.752], ["O", 0.4473, 0.6218, 0.863], ["O", 0.7389, 0.3486, 0.7881], ["Be", 0.0789, 0.4854, 0.8449], ["O", 0.0294, 0.6842, 0.7254], ["N", 0.5034, 0.1701, 0.6268], ["N", 0.8771, 0.9015, 0.9109], ["O", 0.1415, 0.2213, 0.8215], ["N", 0.9489, 0.2725, 0.6521], ["Si", 0.1005, 0.2469, 0.8531], ["O", 0.2632, 0.6299, 0.961], ["O", 0.766, 0.222, 0.698], ["O", 0.7928, 0.6233, 0.6348], ["N", 0.8486, 0.1608, 0.9596], ["O", 0.731, 0.3593, 0.9614], ["N", 0.9084, 0.4865, 0.6857], ["Si", 0.6811, 0.2476, 0.7603], ["Si", 0.8216, 0.6662, 0.7976], ["Si", 0.3562, 0.1464, 0.9179], ["O", 0.562, 0.0028, 0.9646], ["O", 0.366, 0.3968, 0.6276], ["O", 0.12, 0.7124, 0.778], ["Si", 0.5777, 0.0596, 0.8964], ["O", 0.8321, 0.3764, 0.894], ["O", 0.1894, 0.8474, 0.6329], ["Si", 0.4928, 0.7626, 0.7858], ["O", 0.2655, 0.1213, 0.7889], ["O", 0.2976, 0.4638, 0.7258], ["N", 0.3209, 0.1247, 0.955], ["O", 0.8884, 0.8919, 0.631], ["Si", 0.1402, 0.6708, 0.949], ["O", 0.7209, 0.5858, 0.7091], ["O", 0.1922, 0.8385, 0.9613], ["O", 0.5995, 0.4406, 0.9294], ["O", 0.9947, 0.4329, 0.9401], ["O", 0.9998, 0.0653, 0.7784], ["O", 0.1876, 0.9656, 0.6994], ["N", 0.1587, 0.3416, 0.9566], ["Si", 0.4806, 0.1747, 0.6645], ["Si", 0.2097, 0.7156, 0.8059], ["Si", 0.5472, 0.7679, 0.847], ["N", 0.3047, 0.8811, 0.7372], ["Si", 0.4416, 0.9325, 0.7622], ["O", 0.7454, 0.0009, 0.7131], ["Si", 0.6954, 0.0076, 0.9493], ["O", 0.1534, 0.5604, 0.8172], ["O", 0.1354, 0.6896, 0.9162], ["O", 0.4259, 0.6099, 0.7717], ["Si", 0.9895, 0.2834, 0.9409], ["Si", 0.8491, 0.7659, 0.6533], ["O", 0.4226, 0.9952, 0.8807], ["N", 0.725, 0.8777, 0.9613], ["Si", 0.1283, 0.7948, 0.7494], ["O", 0.4933, 0.5062, 0.6766], ["Be", 0.5515, 0.4051, 0.8958], ["Si", 0.1661, 0.9735, 0.9475], ["Si", 0.1944, 0.1108, 0.6897], ["Si", 0.3017, 0.5196, 0.8788], ["Si", 0.0377, 0.7475, 0.8469], ["Si", 0.7437, 0.3541, 0.6984], ["O", 0.7439, 0.3701, 0.8418], ["O", 0.6815, 0.4968, 0.8792], ["O", 0.4193, 0.0583, 0.826], ["O", 0.9547, 0.6966, 0.8169], ["Si", 0.2004, 0.7187, 0.6461], ["O", 0.2216, 0.1943, 0.7206], ["Si", 0.8559, 0.8594, 0.9467], ["Si", 0.173, 0.302, 0.732], ["O", 0.7194, 0.759, 0.6714]]}, "structure_after_r2scan": {"lattice_angstrom": [[9.567, 5.524, 0.0], [-9.567, 5.524, 0.0], [0.0, 0.0, 46.937]], "sites_fractional": [["Ga", 0.0104, 0.5069, 0.5956], ["Ga", 0.1672, 0.8371, 0.5944], ["Ga", 0.9935, 0.995, 0.6092], ["Ga", 0.191, 0.3422, 0.5965], ["Ga", 0.3394, 0.6779, 0.5982], ["Ga", 0.3525, 0.1663, 0.6005], ["Ga", 0.4961, 0.4984, 0.5961], ["Ga", 0.6864, 0.8389, 0.598], ["Ga", 0.5061, 0.0185, 0.5997], ["Ga", 0.6539, 0.3196, 0.5992], ["Ga", 0.8251, 0.6547, 0.5959], ["Ga", 0.8519, 0.1824, 0.6012], ["N", 0.173, 0.6725, 0.582], ["N", 0.3353, 0.999, 0.5822], ["N", 0.1744, 0.163, 0.5891], ["N", 0.3391, 0.5149, 0.582], ["N", 0.5142, 0.8465, 0.5881], ["N", 0.5029, 0.3379, 0.5829], ["N", 0.6622, 0.6656, 0.5828], ["N", 0.8471, 0.0142, 0.5872], ["N", 0.6837, 0.1715, 0.5845], ["N", 0.8321, 0.4894, 0.5843], ["N", 0.9944, 0.8328, 0.586], ["N", 0.0173, 0.34, 0.5851], ["Ga", 0.1679, 0.6675, 0.5415], ["Ga", 0.3339, 0.0004, 0.5418], ["Ga", 0.1671, 0.1635, 0.5449], ["Ga", 0.3337, 0.5023, 0.5415], ["Ga", 0.5023, 0.8361, 0.5441], ["Ga", 0.5003, 0.3334, 0.5421], ["Ga", 0.6651, 0.6662, 0.5418], ["Ga", 0.8374, 0.0038, 0.5443], ["Ga", 0.6696, 0.1675, 0.5431], ["Ga", 0.8322, 0.4974, 0.5427], ["Ga", 0.9989, 0.8348, 0.5438], ["Ga", 0.0018, 0.3335, 0.543], ["N", 0.0, 0.5, 0.5288], ["N", 0.1667, 0.8333, 0.5288], ["N", 0.0, 0.0, 0.5288], ["N", 0.1667, 0.3333, 0.5288], ["N", 0.3333, 0.6667, 0.5288], ["N", 0.3333, 0.1667, 0.5288], ["N", 0.5, 0.5, 0.5288], ["N", 0.6667, 0.8333, 0.5288], ["N", 0.5, 0.0, 0.5288], ["N", 0.6667, 0.3333, 0.5288], ["N", 0.8333, 0.6667, 0.5288], ["N", 0.8333, 0.1667, 0.5288], ["Ga", 0.0, 0.5, 0.4871], ["Ga", 0.1667, 0.8333, 0.4871], ["Ga", 0.0, 0.0, 0.4871], ["Ga", 0.1667, 0.3333, 0.4871], ["Ga", 0.3333, 0.6667, 0.4871], ["Ga", 0.3333, 0.1667, 0.4871], ["Ga", 0.5, 0.5, 0.4871], ["Ga", 0.6667, 0.8333, 0.4871], ["Ga", 0.5, 0.0, 0.4871], ["Ga", 0.6667, 0.3333, 0.4871], ["Ga", 0.8333, 0.6667, 0.4871], ["Ga", 0.8333, 0.1667, 0.4871], ["N", 0.1667, 0.6667, 0.4735], ["N", 0.3333, 1.0, 0.4735], ["N", 0.1667, 0.1667, 0.4735], ["N", 0.3333, 0.5, 0.4735], ["N", 0.5, 0.8333, 0.4735], ["N", 0.5, 0.3333, 0.4735], ["N", 0.6667, 0.6667, 0.4735], ["N", 0.8333, 1.0, 0.4735], ["N", 0.6667, 0.1667, 0.4735], ["N", 0.8333, 0.5, 0.4735], ["N", 0.0, 0.8333, 0.4735], ["N", 1.0, 0.3333, 0.4735], ["Ga", 0.1667, 0.6667, 0.4318], ["Ga", 0.3333, 1.0, 0.4318], ["Ga", 0.1667, 0.1667, 0.4318], ["Ga", 0.3333, 0.5, 0.4318], ["Ga", 0.5, 0.8333, 0.4318], ["Ga", 0.5, 0.3333, 0.4318], ["Ga", 0.6667, 0.6667, 0.4318], ["Ga", 0.8333, 1.0, 0.4318], ["Ga", 0.6667, 0.1667, 0.4318], ["Ga", 0.8333, 0.5, 0.4318], ["Ga", 0.0, 0.8333, 0.4318], ["Ga", 1.0, 0.3333, 0.4318], ["N", 0.0, 0.5, 0.4181], ["N", 0.1667, 0.8333, 0.4181], ["N", 0.0, 0.0, 0.4181], ["N", 0.1667, 0.3333, 0.4181], ["N", 0.3333, 0.6667, 0.4181], ["N", 0.3333, 0.1667, 0.4181], ["N", 0.5, 0.5, 0.4181], ["N", 0.6667, 0.8333, 0.4181], ["N", 0.5, 0.0, 0.4181], ["N", 0.6667, 0.3333, 0.4181], ["N", 0.8333, 0.6667, 0.4181], ["N", 0.8333, 0.1667, 0.4181], ["Ga", 0.0, 0.5, 0.3764], ["Ga", 0.1667, 0.8333, 0.3764], ["Ga", 0.0, 0.0, 0.3764], ["Ga", 0.1667, 0.3333, 0.3764], ["Ga", 0.3333, 0.6667, 0.3764], ["Ga", 0.3333, 0.1667, 0.3764], ["Ga", 0.5, 0.5, 0.3764], ["Ga", 0.6667, 0.8333, 0.3764], ["Ga", 0.5, 0.0, 0.3764], ["Ga", 0.6667, 0.3333, 0.3764], ["Ga", 0.8333, 0.6667, 0.3764], ["Ga", 0.8333, 0.1667, 0.3764], ["N", 0.1667, 0.6667, 0.3628], ["N", 0.3333, 1.0, 0.3628], ["N", 0.1667, 0.1667, 0.3628], ["N", 0.3333, 0.5, 0.3628], ["N", 0.5, 0.8333, 0.3628], ["N", 0.5, 0.3333, 0.3628], ["N", 0.6667, 0.6667, 0.3628], ["N", 0.8333, 1.0, 0.3628], ["N", 0.6667, 0.1667, 0.3628], ["N", 0.8333, 0.5, 0.3628], ["N", 0.0, 0.8333, 0.3628], ["N", 1.0, 0.3333, 0.3628], ["H", 0.3333, 1.0, 0.3411], ["H", 0.1667, 0.1667, 0.3411], ["H", 0.3333, 0.5, 0.3411], ["H", 0.5, 0.8333, 0.3411], ["H", 0.6667, 0.6667, 0.3411], ["H", 0.6667, 0.1667, 0.3411], ["H", 0.8333, 0.5, 0.3411], ["H", 0.0, 0.8333, 0.3411], ["H", 1.0, 0.3333, 0.3411], ["Ga", 0.9957, 0.5055, 0.0039], ["Ga", 0.1647, 0.8327, 0.002], ["Ga", 0.9951, 0.9933, 0.9998], ["Ga", 0.1541, 0.3241, 0.9969], ["Ga", 0.3262, 0.6617, 0.001], ["Ga", 0.331, 0.1624, 0.9941], ["Ga", 0.4858, 0.499, 0.9981], ["Ga", 0.6666, 0.8325, 0.9994], ["Ga", 0.5012, 0.9977, 0.0005], ["Ga", 0.6658, 0.3297, 0.9992], ["Ga", 0.8259, 0.6621, 0.0006], ["Ga", 0.8296, 0.1632, 0.9987], ["N", 0.1664, 0.6687, 0.015], ["N", 0.3333, 0.0003, 0.0126], ["N", 0.1651, 0.1629, 0.0115], ["N", 0.3193, 0.4923, 0.0135], ["N", 0.4953, 0.8255, 0.0134], ["N", 0.4953, 0.3314, 0.0098], ["N", 0.6595, 0.6615, 0.013], ["N", 0.8339, 0.9995, 0.0146], ["N", 0.6656, 0.1665, 0.0142], ["N", 0.824, 0.4973, 0.0148], ["N", 0.9947, 0.8248, 0.0145], ["N", 0.9946, 0.3346, 0.0128], ["Ga", 0.1676, 0.6677, 0.0565], ["Ga", 0.3343, 0.0016, 0.0547], ["Ga", 0.1671, 0.1665, 0.0539], ["Ga", 0.331, 0.4984, 0.055], ["Ga", 0.4998, 0.8324, 0.0552], ["Ga", 0.4986, 0.3324, 0.0536], ["Ga", 0.6654, 0.6662, 0.0549], ["Ga", 0.8338, 0.0004, 0.0553], ["Ga", 0.6674, 0.1671, 0.0553], ["Ga", 0.8309, 0.4996, 0.0561], ["Ga", 0.9989, 0.8324, 0.0558], ["Ga", 0.9995, 0.3321, 0.0549], ["N", 0.0, 0.5, 0.069], ["N", 0.1667, 0.8333, 0.069], ["N", 0.0, 0.0, 0.069], ["N", 0.1667, 0.3333, 0.069], ["N", 0.3333, 0.6667, 0.069], ["N", 0.3333, 0.1667, 0.069], ["N", 0.5, 0.5, 0.069], ["N", 0.6667, 0.8333, 0.069], ["N", 0.5, 0.0, 0.069], ["N", 0.6667, 0.3333, 0.069], ["N", 0.8333, 0.6667, 0.069], ["N", 0.8333, 0.1667, 0.069], ["Ga", 0.0, 0.5, 0.1107], ["Ga", 0.1667, 0.8333, 0.1107], ["Ga", 0.0, 0.0, 0.1107], ["Ga", 0.1667, 0.3333, 0.1107], ["Ga", 0.3333, 0.6667, 0.1107], ["Ga", 0.3333, 0.1667, 0.1107], ["Ga", 0.5, 0.5, 0.1107], ["Ga", 0.6667, 0.8333, 0.1107], ["Ga", 0.5, 0.0, 0.1107], ["Ga", 0.6667, 0.3333, 0.1107], ["Ga", 0.8333, 0.6667, 0.1107], ["Ga", 0.8333, 0.1667, 0.1107], ["N", 0.1667, 0.6667, 0.1243], ["N", 0.3333, 1.0, 0.1243], ["N", 0.1667, 0.1667, 0.1243], ["N", 0.3333, 0.5, 0.1243], ["N", 0.5, 0.8333, 0.1243], ["N", 0.5, 0.3333, 0.1243], ["N", 0.6667, 0.6667, 0.1243], ["N", 0.8333, 1.0, 0.1243], ["N", 0.6667, 0.1667, 0.1243], ["N", 0.8333, 0.5, 0.1243], ["N", 0.0, 0.8333, 0.1243], ["N", 1.0, 0.3333, 0.1243], ["Ga", 0.1667, 0.6667, 0.166], ["Ga", 0.3333, 1.0, 0.166], ["Ga", 0.1667, 0.1667, 0.166], ["Ga", 0.3333, 0.5, 0.166], ["Ga", 0.5, 0.8333, 0.166], ["Ga", 0.5, 0.3333, 0.166], ["Ga", 0.6667, 0.6667, 0.166], ["Ga", 0.8333, 1.0, 0.166], ["Ga", 0.6667, 0.1667, 0.166], ["Ga", 0.8333, 0.5, 0.166], ["Ga", 0.0, 0.8333, 0.166], ["Ga", 1.0, 0.3333, 0.166], ["N", 0.0, 0.5, 0.1796], ["N", 0.1667, 0.8333, 0.1796], ["N", 0.0, 0.0, 0.1796], ["N", 0.1667, 0.3333, 0.1796], ["N", 0.3333, 0.6667, 0.1796], ["N", 0.3333, 0.1667, 0.1796], ["N", 0.5, 0.5, 0.1796], ["N", 0.6667, 0.8333, 0.1796], ["N", 0.5, 0.0, 0.1796], ["N", 0.6667, 0.3333, 0.1796], ["N", 0.8333, 0.6667, 0.1796], ["N", 0.8333, 0.1667, 0.1796], ["Ga", 0.0, 0.5, 0.2213], ["Ga", 0.1667, 0.8333, 0.2213], ["Ga", 0.0, 0.0, 0.2213], ["Ga", 0.1667, 0.3333, 0.2213], ["Ga", 0.3333, 0.6667, 0.2213], ["Ga", 0.3333, 0.1667, 0.2213], ["Ga", 0.5, 0.5, 0.2213], ["Ga", 0.6667, 0.8333, 0.2213], ["Ga", 0.5, 0.0, 0.2213], ["Ga", 0.6667, 0.3333, 0.2213], ["Ga", 0.8333, 0.6667, 0.2213], ["Ga", 0.8333, 0.1667, 0.2213], ["N", 0.1667, 0.6667, 0.235], ["N", 0.3333, 1.0, 0.235], ["N", 0.1667, 0.1667, 0.235], ["N", 0.3333, 0.5, 0.235], ["N", 0.5, 0.8333, 0.235], ["N", 0.5, 0.3333, 0.235], ["N", 0.6667, 0.6667, 0.235], ["N", 0.8333, 1.0, 0.235], ["N", 0.6667, 0.1667, 0.235], ["N", 0.8333, 0.5, 0.235], ["N", 0.0, 0.8333, 0.235], ["N", 1.0, 0.3333, 0.235], ["H", 0.3333, 1.0, 0.2567], ["H", 0.1667, 0.1667, 0.2567], ["H", 0.3333, 0.5, 0.2567], ["H", 0.5, 0.8333, 0.2567], ["H", 0.6667, 0.6667, 0.2567], ["H", 0.6667, 0.1667, 0.2567], ["H", 0.8333, 0.5, 0.2567], ["H", 0.0, 0.8333, 0.2567], ["H", 1.0, 0.3333, 0.2567], ["O", 0.6713, 0.507, 0.8145], ["N", 0.6602, 0.3242, 0.732], ["N", 0.3307, 0.7869, 0.7888], ["O", 0.1132, 0.213, 0.7588], ["Si", 0.6419, 0.3479, 0.8124], ["O", 0.7821, 0.8791, 0.7416], ["Si", 0.9326, 0.4007, 0.6555], ["Si", 0.574, 0.5889, 0.6942], ["N", 0.9465, 0.571, 0.8614], ["Si", 0.3262, 0.3465, 0.6591], ["Si", 0.8517, 0.2418, 0.8802], ["O", 0.0013, 0.8557, 0.7534], ["Si", 0.681, 0.838, 0.8986], ["O", 0.5829, 0.2979, 0.675], ["N", 0.6147, 0.9431, 0.9136], ["N", 0.4122, 0.0068, 0.6815], ["N", 0.4722, 0.0768, 0.7677], ["N", 0.1597, 0.9997, 0.9103], ["O", 0.2999, 0.5098, 0.9118], ["N", 0.0354, 0.5375, 0.6359], ["O", 0.7587, 0.6697, 0.9538], ["O", 0.3843, 0.2659, 0.8961], ["N", 0.996, 0.9357, 0.9613], ["O", 0.5338, 0.7306, 0.8118], ["Be", 0.8719, 0.4458, 0.9517], ["O", 0.9312, 0.2103, 0.907], ["O", 0.5204, 0.1536, 0.9173], ["Si", 0.2862, 0.4877, 0.9454], ["O", 0.768, 0.5578, 0.7641], ["Si", 0.9701, 0.6358, 0.6891], ["Si", 0.6496, 0.4687, 0.7403], ["Si", 0.1114, 0.1357, 0.7885], ["O", 0.0289, 0.0846, 0.8679], ["Si", 0.2691, 0.9056, 0.6984], ["O", 0.146, 0.7054, 0.6808], ["O", 0.5994, 0.6769, 0.9122], ["N", 0.3117, 0.1826, 0.6599], ["O", 0.9882, 0.8339, 0.8669], ["O", 0.4771, 0.2721, 0.8055], ["N", 0.9601, 0.2908, 0.852], ["N", 0.0252, 0.062, 0.6548], ["O", 0.1582, 0.5456, 0.8718], ["Si", 0.6239, 0.834, 0.7303], ["Si", 0.3858, 0.1123, 0.7954], ["O", 0.3163, 0.69, 0.6372], ["O", 0.1726, 0.3351, 0.6648], ["Si", 0.011, 0.9587, 0.8881], ["O", 0.9093, 0.7191, 0.6713], ["O", 0.6871, 0.119, 0.8743], ["O", 0.7583, 0.756, 0.7873], ["O", 0.4367, 0.8337, 0.8464], ["Be", 0.0666, 0.5963, 0.8861], ["O", 0.6578, 0.8247, 0.8644], ["Si", 0.3439, 0.908, 0.8463], ["O", 0.4911, 0.4358, 0.7481], ["N", 0.1757, 0.7928, 0.8354], ["O", 0.9814, 0.5886, 0.9679], ["N", 0.4506, 0.5316, 0.9594], ["Si", 0.7867, 0.1197, 0.7135], ["Si", 0.0073, 0.1989, 0.6666], ["N", 0.5225, 0.8506, 0.7557], ["N", 0.9666, 0.2, 0.7049], ["O", 0.2194, 0.3454, 0.8657], ["N", 0.5202, 0.6595, 0.72], ["Si", 0.8769, 0.8756, 0.767], ["Si", 0.596, 0.579, 0.9382], ["Si", 0.4021, 0.5164, 0.7411], ["Si", 0.7772, 0.4441, 0.8675], ["Be", 0.616, 0.307, 0.9341], ["O", 0.7465, 0.1463, 0.7461], ["O", 0.4194, 0.5986, 0.8615], ["O", 0.7085, 0.299, 0.787], ["Be", 0.0423, 0.4685, 0.8438], ["O", 0.9839, 0.6572, 0.7228], ["N", 0.503, 0.1593, 0.6259], ["N", 0.8549, 0.892, 0.9094], ["O", 0.1233, 0.2185, 0.8176], ["N", 0.9049, 0.2428, 0.6448], ["Si", 0.0752, 0.2303, 0.85], ["O", 0.2497, 0.6227, 0.9591], ["O", 0.7261, 0.1904, 0.6923], ["O", 0.7381, 0.5739, 0.631], ["N", 0.832, 0.15, 0.9586], ["O", 0.7169, 0.3516, 0.96], ["N", 0.8719, 0.4542, 0.6832], ["Si", 0.646, 0.2058, 0.7581], ["Si", 0.7841, 0.631, 0.7956], ["Si", 0.3367, 0.1371, 0.9167], ["O", 0.5453, 0.9972, 0.9636], ["O", 0.3681, 0.4094, 0.6272], ["O", 0.0749, 0.6902, 0.7765], ["Si", 0.5531, 0.0434, 0.8952], ["O", 0.8097, 0.3582, 0.8928], ["O", 0.1739, 0.8285, 0.6331], ["Si", 0.4474, 0.7307, 0.7836], ["O", 0.2305, 0.0868, 0.788], ["O", 0.2514, 0.4146, 0.7258], ["N", 0.3032, 0.1161, 0.9539], ["O", 0.8145, 0.8363, 0.6287], ["Si", 0.1259, 0.6632, 0.9471], ["O", 0.684, 0.5487, 0.7093], ["O", 0.1767, 0.8302, 0.9597], ["O", 0.5839, 0.4305, 0.9278], ["O", 0.9784, 0.4198, 0.9381], ["O", 0.9542, 0.0046, 0.7886], ["O", 0.1398, 0.9301, 0.6904], ["N", 0.1432, 0.332, 0.9558], ["Si", 0.4533, 0.1494, 0.6619], ["Si", 0.1691, 0.6935, 0.804], ["Si", 0.5143, 0.7454, 0.8454], ["N", 0.2549, 0.8561, 0.7343], ["Si", 0.3944, 0.8993, 0.759], ["O", 0.6793, 0.9543, 0.7058], ["Si", 0.6763, 0.9969, 0.9482], ["O", 0.1117, 0.5387, 0.8153], ["O", 0.1071, 0.6751, 0.9144], ["O", 0.3785, 0.5733, 0.7709], ["Si", 0.9733, 0.2709, 0.9395], ["Si", 0.7852, 0.7096, 0.6509], ["O", 0.399, 0.9792, 0.8792], ["N", 0.7063, 0.8674, 0.9604], ["Si", 0.0807, 0.7677, 0.7472], ["O", 0.4401, 0.4527, 0.6816], ["Be", 0.5308, 0.3936, 0.8944], ["Si", 0.1478, 0.9652, 0.9462], ["Si", 0.1554, 0.0729, 0.6771], ["Si", 0.2734, 0.4995, 0.8773], ["Si", 0.0052, 0.7296, 0.8453], ["Si", 0.7055, 0.3228, 0.6968], ["O", 0.7088, 0.3304, 0.8414], ["O", 0.6582, 0.4773, 0.8768], ["O", 0.3948, 0.0348, 0.8242], ["O", 0.9225, 0.7066, 0.8154], ["Si", 0.1783, 0.6958, 0.6457], ["O", 0.1762, 0.1588, 0.7074], ["Si", 0.8366, 0.8495, 0.9454], ["Si", 0.1237, 0.2491, 0.725], ["O", 0.6593, 0.7006, 0.6699]]}, "definitions": "The barrier for holes is the channel's valence edge less the insulator's, and that for electrons is the insulator's conduction edge less the channel's. By our own rule, the glass's valence edge passes over one filled level for every 20 anions, which in oxides usually puts it 0.2 to 0.7 eV under the highest, and with nitrogen can put it further. Its conduction edge passes over up to as many empty levels that are spread over fewer than ten atoms.", "run_times": ["r²SCAN and HSE06 on the channel's crystal (4 atoms): 11 s on 16 vCPUs (Intel Xeon).", "melt, quench and vibrations of the glass with PET-MAD, 6 runs (127 atoms): 2,268 to 2,309 s each on 4 vCPUs (AMD EPYC).", "r²SCAN relaxation of the glass in the DFT code, 6 runs (127 atoms): 237 to 465 s each on 16 vCPUs (Intel Xeon).", "levels of the glass in the DFT code, once with HSE06 and twice with dielectric-dependent PBE0, 6 runs (127 atoms): 302 to 449 s each on 16 vCPUs (Intel Xeon).", "melt and quench of the insulator on the channel with PET-MAD, 10 runs (306 atoms): 873 to 1,960 s each on 16 vCPUs (AMD EPYC, Intel Xeon).", "r²SCAN relaxation of the stack in the DFT code, 10 runs (396 atoms): 443 to 1,094 s each on 16 vCPUs (Intel Xeon)."]}